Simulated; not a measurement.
{"formula": "Mg16WAl12", "space_group": "R3m", "property": "Bader charges", "method": {"name": "r²SCAN, with Bader's analysis of the density", "program": "our DFT code", "known_error": "In our tests on over 100 crystals, our DFT code's and VASP's mean charges of an element differed by 0.01 e in the median, and by about 0.3 e at most, in perchlorates, where our DFT code's match a calculation with all the electrons."}, "notes": ["Sites are numbered by element in the order of the structure's list, and are given only where an element's atoms differ by 0.05 e or more.", "A Bader charge is not an oxidation state: in a salt it's usually smaller, and in an alloy it also counts how the atoms share the space.", "Our own script averages the atoms' charges, and gives any maximum of the density on a bond between two like atoms of a non-metal or metalloid to those atoms.", "Electrons between the atoms, as in an electride, count as an atom's unless the density has a maximum there.", "The values leave out spin–orbit coupling."], "values": {"mean_charges_e": {"Mg": 1.41, "W": -2.6, "Al": -1.66}, "charges_of_unlike_sites_e": {"Mg1": 1.53, "Mg2": 1.42, "Mg3": 1.43, "Mg4": 1.36, "Mg5": 1.39, "Al1": -1.88, "Al2": -1.92, "Al3": -1.41}, "mean_basin_volumes_Å3": {"Mg": 7.8, "W": 37.4, "Al": 33.0}}, "structure": {"cell": {"a": 14.403, "c": 9.327}, "sites": [["Mg", "3a", 0, 0, 0], ["Mg", "9b", 0.0938, 0.9062, 0.4978], ["Mg", "9b", 0.1195, 0.8805, 0.895], ["Mg", "9b", 0.2021, 0.7979, 0.1238], ["Mg", "18c", 0.041, 0.3596, 0.3696], ["W", "3a", 0, 0, 0.2944], ["Al", "9b", 0.2063, 0.7937, 0.6138], ["Al", "9b", 0.27, 0.73, 0.386], ["Al", "18c", 0.0008, 0.1816, 0.1917]], "relaxed_in": "r²SCAN", "starting_structure": "a calculated one from the Alexandria database"}, "ground_state": {"method": "r²SCAN", "program": "our DFT code", "energy_above_hull_meV_per_atom": 84, "magnetic_order": "none"}, "run_times": {"this_property": ["Our DFT code, r²SCAN single point with Bader charges (29 atoms, 6×6×6 k-mesh): 60 s on 16 vCPUs (Intel Xeon)."]}}